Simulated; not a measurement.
{"formula": "Fe4Ir2GaGe", "space_group": "P-4m2", "property": "magnetic ground state among collinear orders", "method": {"name": "r²SCAN", "program": "dft", "known_error": "On metals of V to Ni other than oxides and halides in our tests, it told rightly whether a magnet has a net moment or is an antiferromagnet in 82 of 96, made strong magnets' net moments 14% too large on average, and gave moments to 13 of 22 that have no magnetic order. Its competing phases and elements may have used any of our builds. Put on one zero, their energies agreed within 0.13 meV per atom in nine of ten, but about one magnetic run in fifty ended in another state."}, "notes": ["The moments are spins alone, and a site's is that within a sphere whose radius is about 0.4 of its atom's shortest bond.", "A label such as Fe1 counts that element's sites, in the structure's order.", "The values with spin–orbit coupling rest on a further run, with no atom moved and the spins started along c. All the others leave it out.", "Moments that are too large can reverse the polarisation's sign, as they do in iron.", "r²SCAN puts the magnetic metals Cr, Fe and Co too low in energy beside many of their compounds, so one that has been made can seem unstable, most of all where that element is among its competing phases.", "In our tests r²SCAN made most magnetic metals' net moments too large, a few by over half. A weak moment can be several times too large, and even a large one may not be real."], "caution": "Some of these results are doubtful; see the notes after them.", "values": {"magnetic_order": "ferromagnetic", "kind_of_order_is_decided_in_this_method": true, "net_moment_μB_per_formula_unit": 11.22, "magnetisation_T": 1.26, "site_moments_μB": {"Fe1": 2.99, "Fe2": 3.0, "Fe3": 2.52, "Ir": 0.36, "Ga": -0.05, "Ge": -0.04}, "spin_polarisation_at_fermi_level_percent": -32, "with_spin_orbit": {"sizes_of_spin_moments_μB": {"Fe": {"from": 2.51, "to": 2.99}, "Ir": 0.34}, "net_spin_moment_μB_per_formula_unit": 11.14}, "without_it_on_the_same_k_points": {"sizes_of_spin_moments_μB": {"Fe": {"from": 2.49, "to": 3.0}, "Ir": 0.34}, "net_spin_moment_μB_per_formula_unit": 11.12}, "list_of_orders": [{"order": "parallel spins", "energy_meV_per_magnetic_atom": 0}, {"order": "spins opposed in none of the Fe1–Fe3 pairs at 2.56 Å, half of the Fe2–Fe3 pairs at 2.56 Å and 1/3 of the Fe1–Fe3 pairs at 4.90 Å", "energy_meV_per_magnetic_atom": 101}, {"order": "spins opposed in 1/4 of the Fe1–Fe3 pairs at 2.56 Å, 1/4 of the Fe2–Fe3 pairs at 2.56 Å and 7/12 of the Fe1–Fe3 pairs at 4.90 Å", "energy_meV_per_magnetic_atom": 129}, {"order": "spins opposed in all of the Fe1–Fe3 pairs at 2.56 Å, none of the Fe2–Fe3 pairs at 2.56 Å and all of the Fe1–Fe3 pairs at 4.90 Å", "energy_meV_per_magnetic_atom": 231}]}, "structure": {"cell": {"a": 4.183, "c": 5.913}, "sites": [["Fe", "1a", 0, 0, 0], ["Fe", "1c", 0.5, 0.5, 0.5], ["Fe", "2g", 0, 0.5, 0.2501], ["Ir", "2g", 0, 0.5, 0.7462], ["Ga", "1b", 0.5, 0.5, 0], ["Ge", "1d", 0, 0, 0.5]], "relaxed_in": "r²SCAN", "starting_structure": "a calculated one from the Open Quantum Materials Database"}, "ground_state": {"method": "r²SCAN", "program": "dft", "energy_above_hull_meV_per_atom": 37}, "notes_on_the_results": {"notes": ["By their coarse meshes of k-points, the list's energies can be several meV off.", "The polarisation is averaged over about 0.1 eV, and is negative since it favours the minority spin.", "This is the lowest state found from 14 collinear starts. The list's distances and energies, per Fe, are from rougher runs with fewer k-points, on the structure relaxed from parallel spins. With the two compared states relaxed and with the full k-points, the best other state of short period (spins opposed in 1/4 of the Fe1–Fe3 pairs at 2.56 Å, 1/4 of Fe2–Fe3 at 2.56 Å and 3/4 of Fe1–Fe3 at 4.90 Å) lies 139 meV per Fe higher. An order that turns over less often, as with two layers up and two down, or unevenly, as with one spin in four, lies closer to parallel spins, at +85 meV per Fe with the full k-points, but isn't counted as the best other state. At least one more order whose period is longer than the shortest in its direction lies closer too, and isn't counted either. The list leaves out further states, from +147 up."]}}